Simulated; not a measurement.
{"formula": "YHfPd4Al2", "space_group": "P-6m2", "property": "phonon-limited electrical resistivity", "method": {"name": "Harmonic phonons and their coupling to the electrons by linear response in PBEsol, with spin–orbit coupling, and then the Boltzmann equation, whose result our own script scales to the converged plasma energy", "program": "dft", "known_error": "In our tests on 16 heavy metals it gave 0.6 to 1.3 times the measured resistivities, and typically 0.85 times."}, "notes": ["The mesh of phonons stands for a supercell 13 Å wide. The electrons' smearing of 0.4 eV, with which the phonons were calculated, can hide a weak charge-density wave. For the sums over the Fermi surface, the phonons and their coupling were interpolated onto a much denser mesh.", "The resistivity that is given without an axis is the inverse of the conductivity's mean over directions, the mean free path is a mean too, and the plasma energy a root mean square.", "The wire is a square one along the best of three directions at right angles, whose walls scatter every electron diffusely. Wires in other directions may differ: in our two tests on cubic metals, they gave up to 7% more in NiAl, and about twice as much in ReO₃.", "In our tests on 19 superconductors, which were without spin–orbit coupling, λ in PBEsol missed the value inferred from experiment by a factor of 1.4 on average.", "It's in PBEsol since we don't run r²SCAN's linear response with spin–orbit coupling."], "caution": "Some of these results are doubtful; see the notes after them.", "values": {"resistivity_300K_microohm_cm": 21, "resistivity_by_axis_300K_microohm_cm": {"a": 17, "c": 38}, "resistivity_rise_300K_percent_per_K": 0.36, "resistivity_77K_microohm_cm": 3.5, "resistivity_of_8nm_wire_along_best_of_three_axes_300K_microohm_cm": 26, "current_weighted_mean_free_path_300K_nm": 6.3, "drude_lifetime_300K_fs": 11, "electronic_thermal_conductivity_by_wiedemann_franz_300K_W_per_m_K": 36, "plasma_energy_eV": 4.6, "plasma_energy_by_axis_eV": {"a": 5.2, "c": 3.4}, "root_mean_square_fermi_speed_1e6_m_per_s": 0.49, "states_of_both_spins_at_fermi_level_per_eV_per_atom": 0.59, "electron_phonon_coupling_lambda": 0.36, "transport_electron_phonon_coupling": 0.38, "phonon_energy_below_which_half_of_the_transport_coupling_lies_meV": 15, "phonon_energy_below_which_half_of_the_resistivity_at_77K_lies_meV": 13}, "structure": {"cell": {"a": 4.301, "c": 8.879}, "sites": [["Y", "1a", 0, 0, 0], ["Hf", "1d", "1/3", "2/3", 0.5], ["Pd", "2g", 0, 0, 0.344], ["Pd", "2h", "1/3", "2/3", 0.1798], ["Al", "2i", "2/3", "1/3", 0.2626]], "relaxed_in": "r²SCAN", "starting_structure": "a calculated one from the Open Quantum Materials Database"}, "ground_state": {"method": "r²SCAN", "program": "dft", "energy_above_hull_meV_per_atom": 11, "magnetic_order": "none"}, "notes_on_the_results": {"notes": ["The values aren't for the structure given, but for the one to which it relaxes again in PBEsol without spin–orbit coupling, where its volume is 2.0% smaller.", "In μΩ cm, the resistivity is 1207 times the transport coupling, λ_tr, over the square of the plasma energy in eV, times 0.96 for how fully 300 K excites the phonons, and times 1.01 for the rest: the current favours the states that scatter least, and the bands change within kT of the Fermi level. The rise with temperature and the value at 77 K are by Ziman's formula, which at 77 K lay 10 to 80% above the full Boltzmann equation in our tests.", "The mean free path isn't scaled to the converged plasma energy, and its convergence with the mesh for the Fermi surface wasn't checked. With an eighth of the points on the mesh for the Fermi surface, the resistivity comes out within 1%, and the wire's differs by under 1%. The full mesh's density of states is within 3% of the converged one. The phonons' own mesh wasn't refined. At q = (0.5, 0, 0) and q = (0.5, 0, 0.5) in the reciprocal axes of the cell that is given, where a distortion would double the primitive cell, the phonons are merely interpolated, so an instability there could be missed."]}, "run_times": {"this_property": ["PBEsol single point, 2 runs (8 atoms): 6 s (81 k-points) and 19 s (864 k-points) on 4 vCPUs (Intel Xeon).", "PBEsol relaxation (8 atoms, 405 k-points, 5 steps): 20 s on 4 vCPUs (Intel Xeon).", "PBEsol+SOC DFPT electron–phonon coupling with its ground state, Boltzmann resistivity and Eliashberg equations (8 atoms, 486 k-points, 18-point q-mesh, 9,216-point fine k- and q-mesh): 78 min on 60 vCPUs (Intel Xeon).", "Together these used 78 vCPU-hours."]}}